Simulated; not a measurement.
{"formula": "La2MnZnC", "space_group": "P4/mmm", "property": "Bader charges", "method": {"name": "r²SCAN, with Bader's analysis of the density", "program": "our DFT code", "known_error": "In our tests on over 100 crystals, our DFT code's and VASP's mean charges of an element differed by 0.01 e in the median, and by about 0.3 e at most, in perchlorates, where our DFT code's match a calculation with all the electrons."}, "notes": ["A Bader charge is not an oxidation state: in a salt it's usually smaller, and in an alloy it also counts how the atoms share the space.", "Our own script averages the atoms' charges, and gives any maximum of the density on a bond between two like atoms of a non-metal or metalloid to those atoms.", "Electrons between the atoms, as in an electride, count as an atom's unless the density has a maximum there.", "The remaining notes are on the crystal's structure and ground state.", "r²SCAN can give a metal moments that are too large, or that the real one lacks, and can choose the wrong order."], "structure": {"cell": {"a": 5.34, "c": 3.918}, "sites": [["La", "2e", 0, 0.5, 0.5], ["Mn", "1a", 0, 0, 0], ["Zn", "1c", 0.5, 0.5, 0], ["C", "1b", 0, 0, 0.5]], "relaxed_in": "r²SCAN", "starting_structure": "a calculated one from the Alexandria database"}, "values": {"mean_charges_e": {"La": 1.36, "Mn": 0.22, "Zn": -1.11, "C": -1.84}, "mean_basin_volumes_Å3": {"La": 24.0, "Mn": 19.2, "Zn": 29.2, "C": 15.4}}, "ground_state": {"method": "r²SCAN", "program": "our DFT code", "energy_above_hull_meV_per_atom": 23, "magnetic_order": "antiferromagnetic"}, "run_times": {"this_property": ["Our DFT code, r²SCAN single point with Bader charges (10 atoms, 392 k-points, spin-polarised): 19 s on 16 vCPUs (Intel Xeon)."]}}